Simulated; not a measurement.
{"formula": "C14H14N4O7", "space_group": "P2_1", "property": "orbital make-up of the electronic states", "method": {"name": "r²SCAN+rVV10, with Löwdin's projections of the states", "program": "our DFT code", "known_error": "In our tests on 61 crystals, our DFT code and VASP agreed within 0.05 eV on a centre and 1 point on a share nine times in ten, but another choice of orbitals often changes a share by 10 to 60% of itself, and typically moves a centre by 0.1 eV, or by 0.3 for an early metal's d and 0.7 for a metal's p."}, "notes": ["Our DFT code projects the states on free atoms' orbitals, made orthogonal by Löwdin's method, and our own script averages over energy, so counts and shares are approximate.", "A shell's centre is the mean energy of the middle 80% of its filled states, over all its element's atoms, and its marks are the means around their 10% and 90% points. Its count includes its share of the bonds, so a formally empty shell has one too.", "Energies are from the valence-band top, and states are counted down to −12 eV. A shell may have gaps between its marks, so its centre is a mean and needn't be a level. Weight in a distant band can pull a mark far out, and the centre too.", "The shares of the highest filled and the lowest empty state are means over any states that are degenerate with them. Those within 0.3 eV can differ, since a flatter band nearby can outweigh that state.", "The rest of the states lies in shells that aren't named, such as most elements' outer s, or in no orbital, as between the atoms."], "caution": "Some of these results are doubtful; see the notes after them.", "values": {"filled_shells": {"C 2p": {"electrons_per_atom": 2.6, "centre_eV": -5.62, "lower_mark_eV": -9.6, "upper_mark_eV": -2.2}, "H 1s": {"electrons_per_atom": 0.6, "centre_eV": -5.9, "lower_mark_eV": -10.0, "upper_mark_eV": -3.3}, "O 2p": {"electrons_per_atom": 4.4, "centre_eV": -4.09, "lower_mark_eV": -8.6, "upper_mark_eV": -1.4}, "N 2p": {"electrons_per_atom": 2.7, "centre_eV": -6.59, "lower_mark_eV": -9.9, "upper_mark_eV": -0.9}}, "shares_within_0.3_eV_of_the_valence_band_top_percent": {"C 2p": 49, "N 2p": 35, "O 2p": 13, "H 1s": 1, "the rest": 2}, "shares_within_0.3_eV_of_the_conduction_band_bottom_percent": {"O 2p": 44, "N 2p": 35, "C 2p": 16, "H 1s": 1, "the rest": 3}, "shares_of_the_highest_filled_state_percent": {"C 2p": 47, "N 2p": 37, "O 2p": 13, "H 1s": 1, "the rest": 2}, "shares_of_the_lowest_empty_state_percent": {"O 2p": 39, "N 2p": 32, "C 2p": 25, "the rest": 3}}, "structure": {"cell": {"a": 6.229, "b": 7.795, "c": 15.192, "beta": 89.55}, "sites": [["C", "2a", 0.0365, 0.0022, 0.3183], ["C", "2a", 0.0551, 0.3087, 0.2671], ["C", "2a", 0.0862, 0.8397, 0.2653], ["C", "2a", 0.1372, 0.8543, 0.6777], ["C", "2a", 0.1426, 1, 0.4088], ["C", "2a", 0.2511, 0.8367, 0.9284], ["C", "2a", 0.2501, 0.6852, 0.9783], ["C", "2a", 0.2533, 0.9942, 0.969], ["C", "2a", 0.2602, -0.003, 0.0614], ["C", "2a", 0.256, 0.6866, 0.0705], ["C", "2a", 0.2662, 0.8434, 0.1107], ["C", "2a", 0.2797, 0.8888, 0.2059], ["C", "2a", 0.2889, 0.0885, 0.2062], ["C", "2a", 0.3467, 0.1547, 0.5115], ["H", "2a", 0.0486, 0.3099, 0.7772], ["H", "2a", 0.0974, 0.8523, 0.6078], ["H", "2a", 0.1361, 0.5103, 0.6691], ["H", "2a", 0.1186, 0.7285, 0.3065], ["H", "2a", 0.1896, 0.9826, 0.6957], ["H", "2a", 0.2693, 0.7642, 0.6876], ["H", "2a", 0.2496, 0.8281, 0.8575], ["H", "2a", 0.2217, 0.1871, 0.5591], ["H", "2a", 0.2527, 0.1122, 0.9316], ["H", "2a", 0.273, 0.2579, 0.0936], ["H", "2a", 0.2552, 0.5689, 0.1081], ["H", "2a", 0.4647, 0.2569, 0.5072], ["H", "2a", 0.4396, 0.1386, 0.2321], ["H", "2a", 0.4234, 0.0342, 0.5292], ["O", "2a", 0.1201, 0.8811, 0.4593], ["O", "2a", 0.1598, 0.4163, 0.2257], ["O", "2a", 0.2401, 0.3909, 0.9772], ["O", "2a", 0.257, 0.524, 0.8521], ["O", "2a", 0.2528, 0.1421, 0.4252], ["O", "2a", 0.4385, 0.1864, 0.7804], ["O", "2a", 0.4685, 0.3829, 0.6805], ["N", "2a", 0.1086, 0.1399, 0.2615], ["N", "2a", 0.2487, 0.5254, 0.9339], ["N", "2a", 0.2651, 0.135, 0.1148], ["N", "2a", 0.4783, 0.8134, 0.2506]], "relaxed_in": "r²SCAN+rVV10", "starting_structure": "a measured one from the Crystallography Open Database"}, "ground_state": {"method": "r²SCAN+rVV10", "program": "our DFT code", "energy_above_hull_meV_per_atom": 372, "magnetic_order": "none"}, "notes_on_the_results": {"notes": ["What a shell has below the lowest energy that is counted, as in the 2s bands of N, O and F, is left out, so its count can be short. That limit may run through a band here, so the marks and centres of H 1s may depend on it.", "The remaining notes are on the crystal's structure and ground state.", "In our tests on crystals of molecules, so narrow a gap in r²SCAN+rVV10 was typically 25 to 40% narrower than HSE06's, which may itself be too narrow."]}, "run_times": {"this_property": ["Our DFT code, r²SCAN+rVV10 single point with density of states (78 atoms, 48 k-points, 252-point k-mesh for the density of states): 5.4 min on 16 vCPUs (Intel Xeon)."]}}